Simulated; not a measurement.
{"material": "amorphous Si₀.₇In₀.₃O₁.₈₅ on monolayer MoS₂", "family": "amorphous insulators on monolayer channels", "design": {"channel": "MoS2", "host": "Si", "guest": "In", "share": 0.3, "nitrogen": 0}, "what": "one periodic stack of amorphous Si₀.₇In₀.₃O₁.₈₅ and monolayer MoS₂, with two interfaces", "formula": "In14Mo12H8O89S24Si32", "method": "A stack is periodic, with one perfect trigonal prismatic sheet of 12 formula units between the two faces of a film of the insulator. The film was melted and quenched alone by the learned potential PET-MAD, with every mass set to 25 u, and four hydrogens on each face, which extra anions balance (two H₂O in an oxide). Restraints kept it within 21 Å, the anions apart, and each hydrogen on an anion near its face. That potential, with D3's dispersion, laid the sheet on the film and set the stack's height. Then r²SCAN+rVV10 relaxed its atoms for up to about eight steps at Γ, and r²SCAN at one other k-point lined up the sheet and the film's middle by the potentials at their atoms. The insulator's edges are medians over 6 cells of the glass alone, which PET-MAD quenched and r²SCAN relaxed. They are from PBE0 with 1/ε∞ of exact exchange, in one snapshot of PET-MAD's zero-point and 300 K vibrations. The sheet is cut from the 2H crystal, as r²SCAN+rVV10 relaxes that. Its edges are the free sheet's in HSE06, each moved as spin–orbit coupling moves r²SCAN's. The code is our DFT code, but for the crystal, the spin–orbit shifts and the glass's ε∞, which are VASP's.", "check_against_measurements": {"summary": "This method failed its check, against 20 barriers for holes by photoemission on MoS₂ and WS₂ of one or more layers. A change of insulator was 1.31 eV off (root mean square), where 0.5 was allowed and predicting no change gives 1.28. The values were 1.0 eV off, and the worst, one each of TiO₂ and ZnO, 2.5 eV. Three changes of channel on silica were 0.95 eV off, against 0.57. Six conduction edges by internal photoemission were from 0.4 eV too low to 1.4 eV too high. These figures are from before hydrogen was tethered to the anions in the melt. The channel's gap, which the barrier for electrons subtracts, is unchecked, as are the density, the permittivity and the bonds.", "properties": {}}, "caveats": ["The barriers rest on the dipoles of the film's faces, which the potential and the assumed amount of hydrogen set, and the standard errors leave that out. The potential feels no long-range field, and nothing keeps a film unpolarised. So a stack's barriers are for the film's middle, between faces whose own can differ by 2 eV. An insulator that is grown on a sheet may meet it quite differently, and its screening of the sheet's gap isn't included.", "A stack has a gap if r²SCAN gives it over 0.3 eV at its one k-point. The others are averaged in, and the mean is unsound if they are the majority.", "By our own rule, a cell is partly crystallised if its cations' strongest Bragg peak is over half a perfect crystal's. Glassy ones have 0.15 to 0.4 of it, and some lie between.", "The hybrid's gaps of these glasses can miss those of real films by about 2 eV either way. Silica's is 9.9 eV against a measured 8.9 (Afanas'ev and Stesmans, 2000).", "The quick quench leaves defects in some films, such as molecules of water, or silicon with under four anions."], "against_photoemission": "This very pair wasn't compared. In the check's SiO₂ on monolayer MoS₂, the insulator's conduction edge over the channel's valence edge is 1.41 eV above one group's measured value. In the check's SiO₂ on multilayer MoS₂, the insulator's conduction edge over the channel's valence edge is 0.97 eV above one group's measured value. This design may miss by another amount.", "this_stack": {"electron_barrier_ev": -0.249, "hole_barrier_ev": 4.538, "r2scan_gap_at_one_k_point_ev": 0.829}, "mean_of_all_stacks": {"electron_barrier_ev": 0.932, "hole_barrier_ev": 3.357, "percent_with_a_gap": 100.0}, "partly_crystallised": false, "strongest_bragg_peak_of_the_cations": 0.16, "closest_pair_across_without_hydrogen": {"atoms": "S–O", "angstrom": 2.89}, "hydrogens_on_no_anion": 0, "oxygens_with_two_or_more_hydrogens": 1, "silicons_with_under_four_anions": 0, "quench_ps": 13.8, "structure_from_learned_potential": {"lattice_angstrom": [[11.0, 0.0, 0.0], [-5.5, 9.526, 0.0], [0.0, 0.0, 28.058]], "sites_fractional": [["Mo", 0.173, 0.6638, 0.0638], ["S", 0.8397, 0.3302, 0.0083], ["S", 0.839, 0.3296, 0.119], ["Mo", 0.3402, 0.9965, 0.064], ["S", 0.0059, 0.663, 0.0085], ["S", 0.0058, 0.6631, 0.1192], ["Mo", 0.1726, 0.1634, 0.0638], ["S", 0.8387, 0.83, 0.0085], ["S", 0.8388, 0.8306, 0.1195], ["Mo", 0.3406, 0.4967, 0.0638], ["S", 0.0056, 0.1626, 0.0084], ["S", 0.0055, 0.1629, 0.1191], ["Mo", 0.5067, 0.8302, 0.064], ["S", 0.1732, 0.4968, 0.0085], ["S", 0.1731, 0.4971, 0.119], ["Mo", 0.5076, 0.3296, 0.0631], ["S", 0.1727, 0.9963, 0.0094], ["S", 0.1712, 0.9964, 0.1187], ["Mo", 0.6731, 0.6639, 0.0639], ["S", 0.3396, 0.3297, 0.0081], ["S", 0.3418, 0.3297, 0.1183], ["Mo", 0.8385, 0.9961, 0.0638], ["S", 0.507, 0.6641, 0.0086], ["S", 0.5064, 0.6634, 0.1194], ["Mo", 0.673, 0.1628, 0.0634], ["S", 0.3401, 0.8301, 0.0086], ["S", 0.3398, 0.8302, 0.1194], ["Mo", 0.8395, 0.4965, 0.0637], ["S", 0.5063, 0.1621, 0.008], ["S", 0.5079, 0.1642, 0.1188], ["Mo", 0.0044, 0.8289, 0.0638], ["S", 0.6744, 0.4982, 0.0082], ["S", 0.673, 0.4966, 0.1189], ["Mo", 0.0056, 0.3293, 0.0638], ["S", 0.6723, 0.9958, 0.0083], ["S", 0.6728, 0.9973, 0.1192], ["O", 0.6079, 0.5813, 0.4302], ["O", 0.622, 0.8255, 0.7025], ["O", 0.295, 0.9012, 0.2901], ["O", 0.0808, 0.6509, 0.568], ["Si", 0.2304, 0.5114, 0.468], ["Si", 0.0695, 0.0894, 0.3639], ["O", 0.8808, 0.2641, 0.6808], ["O", 0.8897, 0.5281, 0.4304], ["Si", 0.3459, 0.7813, 0.2905], ["O", 0.2629, 0.5744, 0.6952], ["O", 0.2023, 0.5455, 0.5206], ["O", 0.0829, 0.633, 0.7349], ["O", 0.121, 0.0631, 0.6348], ["O", 0.7071, 0.0257, 0.6373], ["O", 0.57, 0.3993, 0.7908], ["Si", 0.814, 0.1974, 0.6298], ["O", 0.2808, 0.6946, 0.8266], ["O", 0.7549, 0.0995, 0.3015], ["Si", 0.2289, 0.7008, 0.7054], ["Si", 0.1637, 0.8914, 0.8955], ["Si", 0.4883, 0.2038, 0.6946], ["O", 0.3736, 0.2322, 0.6625], ["O", 0.25, 0.2615, 0.558], ["In", 0.7202, 0.8031, 0.4082], ["Si", 0.6635, 0.4786, 0.7441], ["Si", 0.7582, 0.3921, 0.4527], ["Si", 0.5296, 0.6103, 0.5918], ["Si", 0.9146, 0.2163, 0.3161], ["O", 0.8058, 0.7072, 0.8634], ["Si", 0.1503, 0.7099, 0.8439], ["O", 0.2773, 0.6639, 0.2497], ["O", 0.4381, 0.1521, 0.7497], ["O", 0.2224, 0.7887, 0.6623], ["O", 0.6218, 0.3495, 0.4191], ["Si", 0.9731, 0.9391, 0.616], ["Si", 0.6341, 0.7463, 0.7494], ["O", 0.0966, 0.4457, 0.4319], ["O", 0.9331, 0.3691, 0.7664], ["O", 0.1568, 0.4901, 0.6106], ["In", 0.1073, 0.5069, 0.3578], ["O", 0.0051, 0.5829, 0.8242], ["O", 0.4551, 0.3301, 0.5022], ["O", 0.7491, 0.5619, 0.3599], ["In", 0.9893, 0.9449, 0.4733], ["Si", 0.4933, 0.2324, 0.8018], ["O", 0.4295, 0.8869, 0.4987], ["O", 0.7364, 0.8918, 0.2468], ["O", 0.1692, 0.1058, 0.7268], ["O", 0.7706, 0.8563, 0.7803], ["Si", 0.204, 0.1768, 0.6761], ["O", 0.7803, 0.259, 0.4653], ["O", 0.6062, 0.1974, 0.8273], ["O", 0.3616, 0.7489, 0.5846], ["In", 0.3158, 0.9976, 0.5021], ["In", 0.6057, 0.854, 0.5123], ["Si", 0.8591, 0.2245, 0.7361], ["O", 0.922, 0.1242, 0.7502], ["O", 0.778, 0.073, 0.8286], ["O", 0.5111, 0.6425, 0.535], ["In", 0.2008, 0.4537, 0.2535], ["O", 0.5155, 0.8685, 0.2894], ["O", 0.6426, 0.6106, 0.7324], ["O", 0.3245, 0.9015, 0.423], ["O", 0.4961, 0.6995, 0.7819], ["O", 0.919, 0.2883, 0.3681], ["O", 0.743, 0.2774, 0.6058], ["O", 0.0688, 0.8295, 0.5062], ["O", 0.9125, 0.7807, 0.413], ["O", 0.54, 0.2001, 0.3211], ["Si", 0.8965, 0.639, 0.39], ["O", 0.3005, 0.2591, 0.2907], ["O", 0.6932, 0.1351, 0.7508], ["In", 0.9441, 0.229, 0.4359], ["O", 0.7674, 0.8243, 0.4835], ["O", 0.8253, 0.5394, 0.7573], ["O", 0.3112, 0.0215, 0.9116], ["O", 0.2701, 0.3881, 0.4708], ["O", 0.3296, 0.1069, 0.2063], ["In", 0.382, 0.9279, 0.6195], ["Si", 0.2077, 0.6162, 0.5718], ["O", 0.4676, 0.4172, 0.3593], ["Si", 0.9611, 0.527, 0.7693], ["O", 0.9998, 0.3622, 0.2858], ["O", 0.1201, 0.9818, 0.3506], ["O", 0.7365, 0.0564, 0.537], ["O", 0.1504, 0.7352, 0.9013], ["Si", 0.2491, 0.473, 0.6514], ["O", 0.9878, 0.1587, 0.499], ["Si", 0.871, 0.0216, 0.797], ["O", 0.5043, 0.0935, 0.6632], ["In", 0.2086, 0.8604, 0.3598], ["O", 0.9588, 0.0473, 0.4104], ["O", 0.7335, 0.434, 0.5064], ["O", 0.1874, 0.3142, 0.6709], ["O", 0.5784, 0.8781, 0.433], ["O", 0.0002, 0.0298, 0.8248], ["O", 0.4792, 0.1316, 0.5546], ["O", 0.6197, 0.3651, 0.7008], ["O", 0.3381, 0.6581, 0.4418], ["O", 0.2159, 0.11, 0.4781], ["O", 0.8625, 0.9099, 0.6584], ["O", 0.2034, 0.2398, 0.3802], ["In", 0.4371, 0.2858, 0.584], ["O", 0.9259, 0.9814, 0.5661], ["Si", 0.4112, 0.7824, 0.7904], ["Si", 0.9035, 0.1097, 0.5488], ["O", 0.0302, 0.8994, 0.9131], ["O", 0.971, 0.7974, 0.5999], ["Si", 0.705, 0.8836, 0.6531], ["O", 0.6332, 0.7678, 0.611], ["O", 0.5106, 0.9342, 0.8132], ["O", 0.9958, 0.1258, 0.3198], ["O", 0.2358, 0.9319, 0.5733], ["O", 0.5929, 0.5045, 0.5829], ["O", 0.7142, 0.8544, 0.3406], ["O", 0.2851, 0.7118, 0.3438], ["Si", 0.2868, 0.2719, 0.5016], ["Si", 0.6045, 0.4689, 0.3901], ["O", 0.4035, 0.5233, 0.6285], ["O", 0.2071, 0.3374, 0.2008], ["Si", 0.0818, 0.7957, 0.5622], ["In", 0.3791, 0.1268, 0.2757], ["In", 0.1768, 0.0554, 0.7944], ["O", 0.354, 0.1778, 0.8332], ["O", 0.0283, 0.6579, 0.3583], ["Si", 0.6478, 0.0854, 0.8062], ["Si", 0.4138, 0.8292, 0.4429], ["O", 0.3514, 0.8074, 0.7418], ["O", 0.26, 0.4561, 0.3265], ["In", 0.6161, 0.5403, 0.5029], ["Si", 0.3098, 0.3419, 0.3385], ["O", 0.1636, 0.8697, 0.8336], ["Si", 0.6813, 0.925, 0.2966], ["O", 0.9393, 0.2134, 0.5937], ["In", 0.6901, 0.2313, 0.5368], ["H", 0.8149, 0.8773, 0.2503], ["H", 0.2949, 0.0104, 0.1978], ["H", 0.2286, 0.2697, 0.2147], ["H", 0.5985, 0.1588, 0.3157], ["H", 0.9416, 0.8332, 0.8969], ["H", 0.3487, 0.0976, 0.8878], ["H", 0.7988, 0.7508, 0.8344], ["H", 0.8153, 0.6286, 0.8535]]}, "structure_after_r2scan": {"lattice_angstrom": [[11.0, 0.0, 0.0], [-5.5, 9.526, 0.0], [0.0, 0.0, 28.058]], "sites_fractional": [["Mo", 0.1397, 0.5955, 0.0626], ["S", 0.8061, 0.2609, 0.0078], ["S", 0.8074, 0.2615, 0.1192], ["Mo", 0.308, 0.928, 0.0636], ["S", 0.9713, 0.5938, 0.0074], ["S", 0.9732, 0.594, 0.1189], ["Mo", 0.14, 0.0951, 0.063], ["S", 0.8055, 0.7608, 0.0078], ["S", 0.8061, 0.7611, 0.1192], ["Mo", 0.3062, 0.4285, 0.0627], ["S", 0.973, 0.0947, 0.0075], ["S", 0.9742, 0.0954, 0.119], ["Mo", 0.4735, 0.7615, 0.0635], ["S", 0.1392, 0.4283, 0.007], ["S", 0.1402, 0.4303, 0.1181], ["Mo", 0.4727, 0.2611, 0.0632], ["S", 0.1403, 0.9258, 0.0087], ["S", 0.1391, 0.927, 0.1184], ["Mo", 0.6394, 0.5945, 0.0635], ["S", 0.3065, 0.2613, 0.0071], ["S", 0.3064, 0.2629, 0.1181], ["Mo", 0.807, 0.9282, 0.0635], ["S", 0.4739, 0.5956, 0.0076], ["S", 0.472, 0.5939, 0.1191], ["Mo", 0.6402, 0.0947, 0.0638], ["S", 0.3082, 0.7625, 0.0075], ["S", 0.3063, 0.7606, 0.119], ["Mo", 0.8062, 0.4275, 0.0635], ["S", 0.4744, 0.0947, 0.008], ["S", 0.4734, 0.0953, 0.1194], ["Mo", 0.9717, 0.7597, 0.0634], ["S", 0.6396, 0.428, 0.0078], ["S", 0.6391, 0.4273, 0.1191], ["Mo", 0.9735, 0.2616, 0.0633], ["S", 0.6403, 0.9284, 0.0079], ["S", 0.6401, 0.9278, 0.1193], ["O", 0.6365, 0.6113, 0.4264], ["O", 0.6199, 0.8386, 0.701], ["O", 0.3007, 0.8983, 0.2811], ["O", 0.0904, 0.6689, 0.5672], ["Si", 0.2395, 0.5266, 0.4668], ["Si", 0.1039, 0.1185, 0.3631], ["O", 0.8871, 0.2812, 0.6811], ["O", 0.9328, 0.5721, 0.4338], ["Si", 0.3759, 0.8019, 0.2879], ["O", 0.2801, 0.5993, 0.6928], ["O", 0.2013, 0.5508, 0.5197], ["O", 0.0721, 0.6233, 0.7283], ["O", 0.1236, 0.0862, 0.6337], ["O", 0.7156, 0.0429, 0.6371], ["O", 0.5662, 0.4119, 0.7891], ["Si", 0.822, 0.2151, 0.6299], ["O", 0.2828, 0.7149, 0.832], ["O", 0.7949, 0.1312, 0.2909], ["Si", 0.2265, 0.7105, 0.7049], ["Si", 0.1416, 0.9012, 0.8975], ["Si", 0.4926, 0.2181, 0.6935], ["O", 0.3783, 0.2462, 0.6613], ["O", 0.2707, 0.284, 0.5563], ["In", 0.7455, 0.8336, 0.4057], ["Si", 0.6624, 0.4935, 0.7433], ["Si", 0.8009, 0.4355, 0.4558], ["Si", 0.5385, 0.6276, 0.5901], ["Si", 0.9306, 0.2393, 0.3222], ["O", 0.7842, 0.708, 0.8617], ["Si", 0.1469, 0.7267, 0.8456], ["O", 0.3047, 0.6576, 0.2585], ["O", 0.4419, 0.1647, 0.748], ["O", 0.2259, 0.8053, 0.6628], ["O", 0.6683, 0.3872, 0.4198], ["Si", 0.9787, 0.9556, 0.6165], ["Si", 0.6279, 0.7591, 0.7487], ["O", 0.1144, 0.4615, 0.4266], ["O", 0.9208, 0.3755, 0.7684], ["O", 0.1597, 0.5019, 0.6105], ["In", 0.1659, 0.5611, 0.3567], ["O", 0.0106, 0.6003, 0.821], ["O", 0.4775, 0.3602, 0.4992], ["O", 0.7963, 0.5964, 0.3602], ["In", 0.0118, 0.97, 0.4731], ["Si", 0.4926, 0.2453, 0.8004], ["O", 0.4491, 0.9025, 0.5021], ["O", 0.7589, 0.902, 0.245], ["O", 0.1746, 0.1195, 0.726], ["O", 0.7648, 0.8686, 0.7791], ["Si", 0.2103, 0.1946, 0.6761], ["O", 0.8214, 0.3037, 0.4713], ["O", 0.6094, 0.2147, 0.8251], ["O", 0.365, 0.7553, 0.5852], ["In", 0.3352, 0.0167, 0.5023], ["In", 0.6283, 0.8761, 0.5122], ["Si", 0.8568, 0.2355, 0.7359], ["O", 0.9212, 0.1359, 0.7492], ["O", 0.7766, 0.0866, 0.8274], ["O", 0.5262, 0.6619, 0.5329], ["In", 0.2316, 0.4456, 0.2613], ["O", 0.545, 0.9011, 0.283], ["O", 0.6383, 0.624, 0.7317], ["O", 0.3428, 0.9251, 0.4286], ["O", 0.4887, 0.713, 0.7805], ["O", 0.8763, 0.2536, 0.3741], ["O", 0.7526, 0.297, 0.6061], ["O", 0.0842, 0.8525, 0.5074], ["O", 0.9451, 0.8175, 0.4124], ["O", 0.4301, 0.1234, 0.34], ["Si", 0.9423, 0.6795, 0.3914], ["O", 0.3293, 0.308, 0.2884], ["O", 0.6896, 0.1419, 0.7486], ["In", 0.9609, 0.2464, 0.4361], ["O", 0.7879, 0.8474, 0.4818], ["O", 0.824, 0.5553, 0.7571], ["O", 0.2852, 0.036, 0.9133], ["O", 0.2821, 0.4056, 0.4693], ["O", 0.2552, 0.1105, 0.2116], ["In", 0.3915, 0.9351, 0.621], ["Si", 0.2112, 0.626, 0.5708], ["O", 0.5156, 0.4318, 0.3558], ["Si", 0.9575, 0.5369, 0.768], ["O", 0.0395, 0.4029, 0.3044], ["O", 0.1447, 0.0088, 0.3396], ["O", 0.7503, 0.0803, 0.5359], ["O", 0.1333, 0.7472, 0.9024], ["Si", 0.2587, 0.4911, 0.6504], ["O", 0.0031, 0.1755, 0.4998], ["Si", 0.8681, 0.0329, 0.7962], ["O", 0.5108, 0.11, 0.6613], ["In", 0.2651, 0.9097, 0.3582], ["O", 0.9978, 0.0761, 0.4104], ["O", 0.7619, 0.4742, 0.5078], ["O", 0.199, 0.3355, 0.6724], ["O", 0.5935, 0.8935, 0.4341], ["O", 0.9973, 0.0399, 0.8232], ["O", 0.497, 0.1598, 0.5514], ["O", 0.6217, 0.3808, 0.6997], ["O", 0.3469, 0.6773, 0.4432], ["O", 0.2382, 0.1319, 0.4781], ["O", 0.865, 0.9194, 0.6586], ["O", 0.2502, 0.2563, 0.3803], ["In", 0.4548, 0.3085, 0.5839], ["O", 0.9268, 0.9945, 0.5669], ["Si", 0.4048, 0.7955, 0.7925], ["Si", 0.9147, 0.1289, 0.549], ["O", 0.0029, 0.9039, 0.9109], ["O", 0.9875, 0.8197, 0.6007], ["Si", 0.7096, 0.8986, 0.6528], ["O", 0.6363, 0.7865, 0.6098], ["O", 0.5084, 0.95, 0.8122], ["O", 0.0303, 0.1665, 0.3233], ["O", 0.2544, 0.9503, 0.5736], ["O", 0.607, 0.5263, 0.5828], ["O", 0.7407, 0.8977, 0.3401], ["O", 0.3429, 0.764, 0.3465], ["Si", 0.3084, 0.2949, 0.4999], ["Si", 0.6492, 0.5025, 0.3889], ["O", 0.4094, 0.5358, 0.6254], ["O", 0.1497, 0.309, 0.2086], ["Si", 0.0974, 0.8172, 0.5628], ["In", 0.3111, 0.1058, 0.278], ["In", 0.174, 0.0638, 0.7942], ["O", 0.3528, 0.1886, 0.8312], ["O", 0.0802, 0.7047, 0.3625], ["Si", 0.647, 0.0992, 0.8048], ["Si", 0.4309, 0.8484, 0.4457], ["O", 0.3324, 0.814, 0.7457], ["O", 0.3114, 0.4941, 0.3369], ["In", 0.637, 0.5684, 0.5004], ["Si", 0.3538, 0.3733, 0.3415], ["O", 0.1552, 0.8826, 0.8343], ["Si", 0.7108, 0.9563, 0.2913], ["O", 0.9489, 0.2308, 0.5944], ["In", 0.7085, 0.2608, 0.5365], ["H", 0.8579, 0.9408, 0.2398], ["H", 0.2309, 0.0254, 0.1944], ["H", 0.1841, 0.2427, 0.2097], ["H", 0.519, 0.13, 0.3333], ["H", 0.9145, 0.8333, 0.896], ["H", 0.3317, 0.1093, 0.8892], ["H", 0.793, 0.7468, 0.8301], ["H", 0.7809, 0.6195, 0.8576]]}, "definitions": "The barrier for holes is the channel's valence edge less the insulator's, and that for electrons is the insulator's conduction edge less the channel's. By our own rule, the glass's valence edge passes over one filled level for every 20 anions, which in oxides usually puts it 0.2 to 0.7 eV under the highest, and with nitrogen can put it further. Its conduction edge passes over up to as many empty levels that are spread over fewer than ten atoms.", "run_times": ["r²SCAN and HSE06 on the channel in our DFT code, 2 runs (3 to 12 atoms): 8 to 30 s each on 16 vCPUs (AMD EPYC, Intel Xeon).", "melt, quench and vibrations of the glass with PET-MAD, 6 runs (114 atoms): 982 to 2,433 s each on 4 vCPUs (AMD EPYC, Intel Xeon).", "r²SCAN relaxation of the glass in our DFT code, 6 runs (114 atoms): 169 to 871 s each on 16 vCPUs (AMD EPYC).", "levels of the glass in our DFT code, once with HSE06 and twice with dielectric-dependent PBE0, 6 runs (114 atoms): 224 to 429 s each on 16 vCPUs (AMD EPYC, Intel Xeon).", "melt and quench of the film with PET-MAD, 16 runs (143 atoms): 878 to 2,647 s each on 4 vCPUs (AMD EPYC, Intel Xeon).", "relaxation of the sheet on the film with PET-MAD and D3, 16 runs (179 atoms): 324 to 629 s each on 4 vCPUs (AMD EPYC).", "r²SCAN+rVV10 relaxation of the stack in our DFT code, 16 runs (179 atoms): 56 to 141 s each on 16 vCPUs (AMD EPYC, Intel Xeon)."]}